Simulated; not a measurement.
{"formula": "RbSiAsS4", "space_group": "P2_1/m", "property": "electric field gradients and quadrupole couplings", "method": {"name": "r²SCAN+rVV10", "program": "dft", "known_error": "In our tests on 74 crystals, 83 quadrupole couplings of various elements lay typically 10% from the measured ones, and within 25% four times in five, though small ones can be far off."}, "notes": ["The gradients are for atoms at rest. Vzz is the tensor's principal value of largest size. A coupling is the size of eQVzz/h, for the isotope's tabulated quadrupole moment Q (Stone, IAEA, INDC(NDS)-0833, 2021). A site's number counts its element's sites in the structure's order.", "The remaining notes are on the crystal's structure and ground state.", "The gap in r²SCAN+rVV10 is typically 20 to 30% too narrow, by our tests."], "caution": "Some of these results are doubtful; see the notes after them.", "values": {"sites": {"Rb": {"Vzz_1e21_V_per_m2": -2.7, "asymmetry": 0.94, "isotope": "87Rb", "quadrupole_coupling_size_MHz": 8.73, "highest_NQR_line_MHz": 4.97}, "Si": {"Vzz_1e21_V_per_m2": -3.25, "asymmetry": 0.15}, "As": {"Vzz_1e21_V_per_m2": -13.8, "asymmetry": 0.16, "Vzz_axis": "along c", "isotope": "75As", "quadrupole_coupling_size_MHz": 104, "highest_NQR_line_MHz": 52.1}, "S1": {"Vzz_1e21_V_per_m2": 11.3, "asymmetry": 0.27, "isotope": "33S", "quadrupole_coupling_size_MHz": 19.0, "highest_NQR_line_MHz": 9.63}, "S2": {"Vzz_1e21_V_per_m2": -14.6, "asymmetry": 0.73, "isotope": "33S", "quadrupole_coupling_size_MHz": 24.6, "highest_NQR_line_MHz": 13.3}, "S3": {"Vzz_1e21_V_per_m2": -15.4, "asymmetry": 0.82, "isotope": "33S", "quadrupole_coupling_size_MHz": 25.8, "highest_NQR_line_MHz": 14.3}}}, "structure": {"cell": {"a": 6.423, "b": 6.532, "c": 9.152, "beta": 110.38}, "sites": [["Rb", "2e", 0.2299, 0.25, 0.4482], ["Si", "2e", 0.7467, 0.25, 0.8263], ["As", "2e", 0.2824, 0.25, 0.0322], ["S", "2e", 0.9031, 0.25, 0.6671], ["S", "2e", 0.9475, 0.25, 0.071], ["S", "4f", 0.4812, 0.0052, 0.2076]], "relaxed_in": "r²SCAN+rVV10", "starting_structure": "a calculated one from the Alexandria database"}, "ground_state": {"method": "r²SCAN+rVV10", "program": "dft", "energy_above_hull_meV_per_atom": 43, "magnetic_order": "none"}, "notes_on_the_results": {"notes": ["By Löwdin's projections, As's p orbital along the axis of Vzz holds 1.03 electrons, and the two across it 0.78 each on average. These counts move charge from anions to cations, so they compare only between sites with like neighbours, and to about 0.03 electron. In our tests such counts followed large changes of a gradient, but not always those of about 10%.", "Where the asymmetry is near 1, Vzz's sign and axis say little.", "The remaining notes are on the crystal's structure and ground state.", "The crystal's relaxation moved far from the starting structure."]}, "run_times": {"this_property": ["r²SCAN+rVV10 single point with electric field gradients (14 atoms, 120 k-points): 14 s on 16 vCPUs (Intel Xeon).", "r²SCAN+rVV10 single point (14 atoms, 120 k-points): 6 s on 16 vCPUs (AMD EPYC).", "Together these used 5.3 vCPU-minutes."]}}